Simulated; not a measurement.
{"formula": "BaCaZn2", "space_group": "Pmc2_1", "property": "electric field gradients and quadrupole couplings", "method": {"name": "r²SCAN", "program": "dft", "known_error": "In our tests on 74 crystals, 83 quadrupole couplings of various elements lay typically 10% from the measured ones, and within 25% four times in five, though small ones can be far off."}, "notes": ["The gradients are for atoms at rest. Vzz is the tensor's principal value of largest size. A coupling is the size of eQVzz/h, for the isotope's tabulated quadrupole moment Q (Stone, IAEA, INDC(NDS)-0833, 2021). A site's number counts its element's sites in the structure's order."], "caution": "Some of these results are doubtful; see the notes after them.", "values": {"sites": {"Ba": {"Vzz_1e21_V_per_m2": -9.86, "asymmetry": 0.05, "isotope": "137Ba", "quadrupole_coupling_size_MHz": 56.3, "highest_NQR_line_MHz": 28.1}, "Ca": {"Vzz_1e21_V_per_m2": -3.02, "asymmetry": 0.99, "isotope": "43Ca", "quadrupole_coupling_size_MHz": 2.97, "highest_NQR_line_MHz": 0.57}, "Zn1": {"Vzz_1e21_V_per_m2": -3.84, "asymmetry": 0.34, "Vzz_axis": "along a", "isotope": "67Zn", "quadrupole_coupling_size_MHz": 11.3, "highest_NQR_line_MHz": 3.33}, "Zn2": {"Vzz_1e21_V_per_m2": -3.26, "asymmetry": 0.41, "Vzz_axis": "along a", "isotope": "67Zn", "quadrupole_coupling_size_MHz": 9.61, "highest_NQR_line_MHz": 2.8}}}, "structure": {"cell": {"a": 4.428, "b": 6.805, "c": 8.547}, "sites": [["Ba", "2a", 0, 0.1175, 0], ["Ca", "2b", 0.5, 0.3988, 0.36], ["Zn", "2a", 0, 0.3728, 0.6399], ["Zn", "2b", 0.5, 0.2034, 0.6847]], "relaxed_in": "r²SCAN", "starting_structure": "a calculated one from the Alexandria database"}, "ground_state": {"method": "r²SCAN", "program": "dft", "energy_above_hull_meV_per_atom": 51, "magnetic_order": "none"}, "notes_on_the_results": {"notes": ["At Ba and Ca, a coarser mesh of k-points may change the gradient by up to a quarter, or by 0.04 × 10²¹ V/m² where it is small.", "Where the asymmetry is near 1, Vzz's sign and axis say little.", "The remaining notes are on the crystal's structure and ground state.", "No moments are counted, by the atomic spheres and the net moment, but the run that gives the ground state's energy is spin-polarised, which the real crystal may not be. Its spin density's absolute value adds up to 0.09 μB per atom. Other results here may be for a state without spin."]}, "run_times": {"this_property": ["r²SCAN single point with electric field gradients, 2 runs (8 atoms): 24 s (756 k-points) and 57 s (1,512 k-points) on 16 vCPUs (Intel Xeon)."]}}